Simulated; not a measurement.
{"reaction": "BH2(OiPr) → BH3 + Me2CO", "what": "β-Hydride elimination from OiPr in isopropoxyborane, in the gas", "ligands": {"OiPr": "isopropoxo"}, "about": "Each species is calculated as one uncharged molecule in vacuum, in its lowest form found, whatever its form in a real solid, liquid or vapour. Molecules are chosen to fill series, and some have never been made.", "series": ["β-Hydride elimination from OiPr in MH2(OiPr), in the gas", "β-Hydride elimination from X in BH2X, in the gas", "β-Hydride elimination from OiPr in B(OiPr)Z2, in the gas"], "method": {"program": "The DFT code, in Gaussian basis sets, with all electrons and scalar relativity (X2C).", "structures": "Shapes, conformers and spins were searched with the learned potential OrbMol-v2. The lowest few of each spin were then relaxed in PBE0-D3(BJ), which also gave the harmonic vibrations. That used x2c-TZVPPall on C and H, and the energies' basis on other atoms.", "energies": "Single points on those structures, each with a search for lower electronic states, in x2c-TZVPPall (quadruple zeta from K on) with added diffuse functions, and with no counterpoise correction. Open shells are unrestricted, and so is a singlet where that lowers it. Each species has the spin that is lowest in ωB97M-V, which is the main method. ωB97M(2) is a double hybrid.", "CCSD(T)": "On restricted Hartree–Fock orbitals, in x2c-TZVPPall, plus MP2's change on going to x2c-QZVPPall with added diffuse functions. Hf to Hg instead have cc-pwCVTZ-PP and cc-pwCVQZ-PP, with core potentials. The valence is correlated, with any shells just under it, and the rest is frozen. It isn't extrapolated to a complete basis.", "thermal_terms": "An ideal gas at 1 bar, of rigid rotors with PBE0-D3(BJ)'s unscaled harmonic vibrations. The entropy of modes under about 100 cm⁻¹ is damped by Grimme's formula. Only one conformer counts, so entropies and free energies of floppy molecules are rough. All the methods share these terms, and the spin–orbit shift.", "charges_and_bond_orders": "Intrinsic charges and spin populations come from the DFT code's own form of intrinsic atomic orbitals, and bond orders are Wiberg–Mayer indices in similar orbitals.", "spin_orbit_coupling": "Only degenerate radicals' first-order lowering is counted, from their PBE0 orbitals, or for a free atom from the DFT code's built-in PBE atom."}, "check_against_measurements": "This kind of step is unchecked, as the check had no such case. On 16 measured enthalpies of reductive elimination (of H2, CH4, SiH4 or a halogen, mostly from groups 13 and 14), ωB97M-V is off by a mean of 11 kJ/mol (3.7%), and passes the marks that were set beforehand.", "check_of_the_search": "Of 139 random reactions that were searched again, with 2.5 times the effort and other random starts, 0 of 263 species and 2 of 32 saddles came out over 4 kJ/mol lower. The largest fall in a barrier was 41 kJ/mol (13%). The reaction enthalpies moved by a mean of 0.1 kJ/mol (0.04%). That leaves out 1 whose repeat hadn't ended.", "products_less_reactants": {"enthalpy_at_298_K_kJ_per_mol": {"ωB97M-V": 204.2, "PBE0-D3(BJ)": 210.4, "r²SCAN-D4": 205.7, "ωB97M(2)": 205.1, "CCSD(T)": 205.2}, "agreement": "The 5 values agree on its sign. They span 6 kJ/mol, or 3% of ωB97M-V's.", "its_parts_kJ_per_mol": {"ωB97M-V electronic energy": 224.7, "spin–orbit shift": 0.0, "PBE0-D3(BJ) zero-point energy": -27.4, "heating to 298 K": 6.9}, "PBE0-D3(BJ)_entropy_at_298_K_J_per_mol_K": 159, "ωB97M-V_Gibbs_energy_at_1_bar_kJ_per_mol": {"298 K": 157, "500 K": 125, "700 K": 93}, "D3(BJ)_dispersion's_part_of_PBE0's_value_kJ_per_mol": 6.1}, "barrier": {"path": "One step, in the reactant's spin, in which a hydrogen moves from the ligand's β carbon to the centre, through a four-membered ring. No other mechanism was searched, and one may be faster.", "search": "It's the lowest found in 16 tries with the learned potential OrbMol-v2, refined in PBE0-D3(BJ). It was followed downhill to both sides in PBE0-D3(BJ) too.", "check_against_measurements": "This reaction counts as unchecked, as the check had too few cases like it. A check on 9 measured activation energies (of β-hydride elimination from alkyls of B, Al and Ga, and of the decay of SiH4, Si2H6 and GeH4) missed its marks, as only 5 gave a saddle in PBE0. With ωB97M-V added for such saddles, 9 of the same cases give one, and ωB97M-V is off by a mean of 10 kJ/mol (6.3%), and most on Si2H6, whose saddle lies under its products. Its changes between like molecules are 83% off, and too few are clear for a verdict.", "notes": ["In enthalpy the saddle lies below the separate products, so parting those takes more than this barrier."], "from_the_separate_reactants_to_the_saddle_without_tunnelling": {"enthalpy_at_298_K_kJ_per_mol": {"ωB97M-V": 182.5, "PBE0-D3(BJ)": 180.0, "r²SCAN-D4": 172.5, "ωB97M(2)": 187.6, "CCSD(T)": 192.6}, "agreement": "The 5 values agree on its sign. They span 20 kJ/mol, or 11% of ωB97M-V's.", "its_parts_kJ_per_mol": {"ωB97M-V electronic energy": 197.2, "spin–orbit shift": 0.0, "PBE0-D3(BJ) zero-point energy": -15.9, "heating to 298 K": 1.2}, "PBE0-D3(BJ)_entropy_at_298_K_J_per_mol_K": 17, "ωB97M-V_Gibbs_energy_at_1_bar_kJ_per_mol": {"298 K": 178, "500 K": 174, "700 K": 171}, "D3(BJ)_dispersion's_part_of_PBE0's_value_kJ_per_mol": -1.3}, "saddle_in_PBE0-D3(BJ)": {"imaginary_wavenumber_cm⁻¹": 219, "breaking": [{"bond": "C–H", "length_Å": 2.217, "order": 0.02}, {"bond": "B–O", "length_Å": 1.732, "order": 0.5}], "forming": [{"bond": "B–H", "length_Å": 1.223, "order": 0.93}], "moving_hydrogen's_intrinsic_charge_e": -0.03, "centre's_intrinsic_charge_e": -0.27, "atoms_Å": "B 0.000 0.000 0.000; H -0.499 0.159 -1.080; H 0.509 -1.050 0.277; C -0.005 2.922 0.059; C 0.938 1.936 0.659; C 1.450 2.197 2.033; O 1.414 1.000 -0.005; H -0.834 3.134 0.734; H -0.372 2.572 -0.901; H 0.551 3.857 -0.077; H -0.671 0.433 0.926; H 2.234 2.958 1.953; H 0.672 2.598 2.682; H 1.884 1.293 2.452"}}, "rates": {"method": "Transition-state theory for this one path, with no tunnelling or recrossing. It's capped where the step or its reverse would outrun the collisions of hard spheres 5 Å across. It's the forward rate alone, in the high-pressure limit, so a small molecule at a reactor's pressure can be far slower, and a surface far faster. The rates aren't checked against measurements, and an error of 10 kJ/mol changes one 8-fold at 300 °C. The methods share their entropies, whose error can be tenfold too, and isn't in the spread.", "200 °C": {"log10_of_the_rate_per_s": {"ωB97M-V": -6.3, "PBE0-D3(BJ)": -6.0, "r²SCAN-D4": -5.2, "ωB97M(2)": -6.9, "CCSD(T)": -7.4}, "spread_across_methods_in_powers_of_ten": 2.2, "in_ωB97M-V": {"set_by": "the saddle", "ΔH_kJ_per_mol": 183, "log10_of_the_prefactor_of_exp(−ΔH/RT)_per_s": 13.9}}, "300 °C": {"log10_of_the_rate_per_s": {"ωB97M-V": -2.7, "PBE0-D3(BJ)": -2.5, "r²SCAN-D4": -1.8, "ωB97M(2)": -3.2, "CCSD(T)": -3.6}, "spread_across_methods_in_powers_of_ten": 1.8, "in_ωB97M-V": {"set_by": "the saddle", "ΔH_kJ_per_mol": 183, "log10_of_the_prefactor_of_exp(−ΔH/RT)_per_s": 14.0}}, "400 °C": {"log10_of_the_rate_per_s": {"ωB97M-V": -0.2, "PBE0-D3(BJ)": 0.0, "r²SCAN-D4": 0.6, "ωB97M(2)": -0.6, "CCSD(T)": -1.0}, "spread_across_methods_in_powers_of_ten": 1.6, "in_ωB97M-V": {"set_by": "the saddle", "ΔH_kJ_per_mol": 183, "log10_of_the_prefactor_of_exp(−ΔH/RT)_per_s": 14.0}}}, "species": [{"species": "BH2(OiPr)", "name": "isopropoxyborane", "formula": "C3H9BO", "spin": "singlet", "starts_relaxed": {"by the learned potential": 32, "by DFT, until clearly higher": 1}, "in_PBE0-D3(BJ)": {"bonds_to_the_centre": [{"ligand": "H", "count": 2, "distances_Å": {"B–H": 1.196}, "bond_order": 0.97, "relaxed_force_constant_N_per_m": 372, "ligand's_intrinsic_charge_e": 0.01}, {"ligand": "OiPr", "count": 1, "distances_Å": {"B–O": 1.337}, "bond_order": 1.31, "relaxed_force_constant_N_per_m": 711, "ligand's_intrinsic_charge_e": -0.13}], "angles_degrees": {"H–B–H": [123], "H–B–O": [117, 120]}, "centre's_charge_e": {"intrinsic": 0.14, "Bader": 2.05}, "dipole_moment_D": 1.82, "highest_filled_level_eV": -8.48, "orbital_gap_eV": 8.06, "zero_point_energy_kJ_per_mol": 315.5, "entropy_at_298_K_J_per_mol_K": 325, "strongest_harmonic_infrared_bands_[cm⁻¹,km/mol]": [[1409, 127], [1420, 166], [2536, 120], [2642, 179], [3138, 78]], "atoms_Å": "B 0.000 0.000 0.000; H 0.552 -0.590 -0.882; H -0.934 -0.460 0.604; C -0.634 3.295 0.711; C -0.112 2.021 1.336; C 0.946 2.276 2.385; O 0.464 1.217 0.302; H -1.080 3.936 1.474; H -1.391 3.076 -0.042; H 0.181 3.843 0.233; H -0.943 1.459 1.778; H 1.797 2.800 1.944; H 0.541 2.890 3.191; H 1.303 1.338 2.812"}}, {"species": "BH3", "name": "borane", "formula": "H3B", "spin": "singlet", "starts_relaxed": {"by the learned potential": 16, "by DFT, until clearly higher": 3}, "in_PBE0-D3(BJ)": {"bonds_to_the_centre": [{"ligand": "H", "count": 3, "distances_Å": {"B–H": 1.193}, "bond_order": 1.0, "relaxed_force_constant_N_per_m": 381, "ligand's_intrinsic_charge_e": 0.03}], "angles_degrees": {"H–B–H": [120]}, "centre's_charge_e": {"intrinsic": -0.08, "Bader": 1.89}, "dipole_moment_D": 0.0, "highest_filled_level_eV": -9.92, "orbital_gap_eV": 7.94, "zero_point_energy_kJ_per_mol": 68.6, "entropy_at_298_K_J_per_mol_K": 188, "strongest_harmonic_infrared_bands_[cm⁻¹,km/mol]": [[1148, 78], [1192, 23], [2695, 246]], "atoms_Å": "B 0.000 0.000 0.000; H 0.316 -0.720 -0.897; H -0.012 1.182 -0.160; H -0.305 -0.462 1.056"}}, {"species": "Me2CO", "name": "acetone", "formula": "C3H6O", "smiles": "CC(C)=O", "spin": "singlet"}], "run_times": ["search over shapes, conformers and spins, with the learned potential OrbMol-v2, 3 runs (4 to 14 atoms): 13 to 42 s each on 4 vCPUs (AMD EPYC, Intel Xeon).", "PBE0-D3(BJ) relaxations and vibrations, in the DFT code, 3 runs (4 to 14 atoms): 7 to 97 s each on 4 vCPUs (AMD EPYC).", "single points in four functionals, with PBE0's charges and bond orders, in the DFT code, 4 runs (4 to 14 atoms): 12 to 95 s each on 4 vCPUs (AMD EPYC).", "CCSD(T) in a triple-zeta basis, and MP2 in a quadruple-zeta one, in the DFT code, 2 runs (14 atoms): 40 to 48 s each on 16 vCPUs (AMD EPYC).", "CCSD(T) in a triple-zeta basis, and MP2 in a quadruple-zeta one, in the DFT code (4 atoms): 3 s on 4 vCPUs (AMD EPYC).", "CCSD(T) in a triple-zeta basis, and MP2 in a quadruple-zeta one, in the DFT code (10 atoms): 11 s on 8 vCPUs (AMD EPYC).", "search for the saddle point, with the learned potential OrbMol-v2 (14 atoms): 182 s on 4 vCPUs (AMD EPYC).", "PBE0-D3(BJ) saddle search and vibrations, in the DFT code (14 atoms): 219 s on 4 vCPUs (AMD EPYC)."]}